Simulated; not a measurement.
{"formula": "Mg2SbN3", "space_group": "Cmc2_1", "property": "quasiparticle band gap", "method": {"name": "G₀W₀ from r²SCAN, without phonons or spin–orbit coupling, but for the values that name the coupling", "program": "dft", "known_error": "In our tests on 16 semiconductors with heavy atoms, none an oxide, G₀W₀ from r²SCAN missed the measured band gap by 0.2 eV on average without spin–orbit coupling, and by 0.13 with it."}, "notes": ["For the gap with spin–orbit coupling, each band edge is moved as the coupling moves it in r²SCAN.", "Excitons absorb light below this gap: by some tens of meV in a covalent semiconductor, by up to several tenths of an eV in an oxide, and by 1 to 4 eV where molecular ions or separate groups, such as NO₂⁻ or VO₄³⁻, hold them.", "The DFT code gives the quasiparticle levels, and our own scripts extrapolate them in plane waves and k-points and interpolate them onto a denser mesh of k-points."], "values": {"band_gap_eV": 3.08, "gap_type": "direct", "valence_top_at": "Γ", "conduction_bottom_at": "Γ", "least_direct_gap_eV": 3.08, "numerical_error_eV": 0.06, "quasiparticle_weight_at_valence_top": 0.76, "quasiparticle_weight_at_conduction_bottom": 0.8, "gap_between_the_same_states_in_r²SCAN_eV": 1.98, "gap_between_the_same_states_with_bare_exchange_eV": 9.2, "band_gap_with_spin_orbit_eV": 3.09, "least_direct_gap_with_spin_orbit_eV": 3.09}, "structure": {"cell": {"a": 10.257, "b": 5.897, "c": 5.357}, "sites": [["Mg", "8b", 0.1703, 0.1622, 0], ["Sb", "4a", 0, 0.3244, 0.4942], ["N", "4a", 0, 0.347, 0.8752], ["N", "8b", 0.1606, 0.1745, 0.3893]], "relaxed_in": "r²SCAN", "starting_structure": "a calculated one from the Materials Project"}, "ground_state": {"method": "r²SCAN", "program": "dft", "energy_above_hull_meV_per_atom": 0, "band_gap_eV": 1.98, "band_gap_with_spin_orbit_eV": 1.98, "magnetic_order": "none"}, "notes_on_the_results": {"notes": ["On 48 k-points, with the screening and the empty bands cut off at 100 eV, G₀W₀'s gap is an unconverged 2.88 eV. Extrapolating the mesh, from 32 and 48 points, changes that by 0.00 eV. Extrapolating the basis, by runs with harder PAW files and cutoffs of up to 260 eV on a coarser mesh, and by a remainder that is fitted to higher cutoffs in small cells, changes it by +0.20 eV. The numerical error is about ±0.06 eV, mostly from the basis.", "Spin–orbit coupling changes r²SCAN's gap by under 0.02 eV.", "The remaining notes are on the crystal's structure and ground state.", "An estimate puts this formula's other structure higher. It rests on a stored DFT result in the DFT code's r²SCAN+rVV10, shifted by a fit to the scale of the DFT code's r²SCAN. Only the shift depends on a structure that a learned potential relaxed."]}, "run_times": {"this_property": ["G₀W₀@r²SCAN quasiparticle energies with their ground state, 5 runs (12 atoms): from 13 s (6 k-points, 418 bands, 100 eV screening cutoff) to 73 s (48 k-points, 418 bands, 100 eV screening cutoff) on 4 vCPUs (AMD EPYC), summing to 3.3 min.", "G₀W₀@r²SCAN quasiparticle energies with their ground state (12 atoms, 6 k-points, 1,598 bands, 260 eV screening cutoff): 46 s on 16 vCPUs (AMD EPYC).", "r²SCAN single point with band energies, 2 runs (12 atoms, 72 k-points): 9 s (bands at 1 k-point) and 11 s (bands at 17 k-points) on 4 vCPUs (AMD EPYC).", "r²SCAN+SOC single point with band energies (12 atoms, 72 k-points, with a search for the band edges over many further k-points): 17 s on 16 vCPUs (AMD EPYC).", "Together these used 31 vCPU-minutes."]}}